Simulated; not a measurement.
{"formula": "MgCuAs", "space_group": "P6_3mc", "property": "effective masses", "method": {"name": "r²SCAN without spin–orbit coupling or phonons, as the bare bands' conductivity masses, averaged over each edge's carriers at 300 K", "program": "The DFT code and BoltzTraP2 26.3.1", "known_error": "Our tests don't cover masses that fail their checks, or that are from a gap under 0.1 eV."}, "notes": ["Carrier masses, by BoltzTraP2 on the DFT code's bands in r²SCAN without spin–orbit coupling, whose gap is 0.09 eV. They are averaged over the carriers in all of a band edge's valleys at 300 K, with one relaxation time. The figures in these notes are only a guide, and aren't given as values."], "caution": "Some of these results are doubtful; see the notes after them.", "structure": {"cell": {"a": 4.098, "c": 6.738}, "sites": [["Mg", "2a", 0, 0, 0], ["Cu", "2b", "1/3", "2/3", 0.1827], ["As", "2b", "1/3", "2/3", 0.7963]], "relaxed_in": "r²SCAN", "starting_structure": "a calculated one from the Alexandria database"}, "values": {"electron_mass_mₑ": null, "hole_mass_mₑ": null}, "ground_state": {"method": "r²SCAN", "program": "dft", "energy_above_hull_meV_per_atom": 45, "magnetic_order": "none"}, "notes_on_the_results": {"notes": ["Electrons, whose edge lies at Γ: 0.035 mₑ in the ab plane and 0.023 along c, with a harmonic mean of 0.030. Their density-of-states mass, with all bands and valleys, is 0.024 mₑ. At the edge's own wavevector, the next band lies 0.82 eV higher. Among the states within 0.1 eV of the edge, that vertical distance falls to about 0.73 eV.", "Holes, whose edge lies at Γ: 0.66 mₑ in the ab plane and 0.51 along c, with a harmonic mean of 0.60. Their density-of-states mass, with all bands and valleys, is 1.12 mₑ. Two bands meet at the edge, to within 5 meV.", "With a gap under 0.1 eV the masses are unsure, since a slight error in the levels could close it, or change a light mass greatly.", "The remaining notes are on the crystal's structure and ground state.", "Another structure of this formula, in space group Pnma, lies 30 meV per atom below the crystal.", "In r²SCAN, a gap as narrow as this crystal's is often half the real one, or less."]}, "run_times": {"this_property": ["r²SCAN single point with band energies, 7 runs (6 atoms, 600 k-points): from 19 s (bands at 1 k-point) to 43 s (bands at 320 k-points) on 4 vCPUs (Intel Xeon), summing to 3.7 min.", "BoltzTraP2, band interpolation and Boltzmann transport (6 atoms, 4 bands, 376 irreducible k-points): 26 s on 4 vCPUs (AMD EPYC).", "Together these used 17 vCPU-minutes."]}}